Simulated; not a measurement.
{"material": "amorphous Al₆₅Si₃₅ oxynitride with 20% N", "family": "silicate glasses and oxynitrides", "design": {"base": "Si", "second": "Al", "second_percent": 65, "third": null, "third_percent": 0, "fourth": null, "fourth_percent": 0, "nitrogen": 20}, "nominal_atomic_percent": {"Al": 25.77, "N": 12.07, "O": 48.29, "Si": 13.87}, "method": "The learned potential PET-MAD-S 1.6 cooled 6 melts of about 101 atoms (starting temperature 3700 to 4300 K) at 82 to 95 K/ps, with its pressure corrected to DFT's, to 45% of their starting temperature, and then to 300 K in a few ps. r²SCAN+rVV10 then relaxed each glass's atoms and volume at 0 K. Springs kept the hot anions from pairing. So fast a quench leaves more disorder than a real glass has, and the composition may really crystallise or unmix. VASP then calculated the cells in r²SCAN+rVV10 at one k-point, without spin. A learned potential proposes how the ions follow a strain or a field, and directions in which it slides are pinned. That can leave one cell's modulus a fifth too high. The moduli are Voigt's averages, an upper bound. Neighbours are counted within 1.32 times the cation's usual distance to its three nearest anions, and their means are over the cations. The mean bond length averages each kind of bond's median. The formation energy is from the elements' crystals and molecules, with no correction. The electrons' responses are plain r²SCAN's. The spectrum is of independent electrons on a finer mesh, with the empty bands raised by HSE06's shift. Tauc's line is fitted where α is 30,000 to 200,000 per cm, and no gap is given where it ends well below the cells' lowest transitions. The index is at 633 nm, from ε∞ in a finite field, with that spectrum's dispersion.", "check_against_measurements": {"summary": "Against measurements on dense films and bulk glasses of oxides and oxynitrides, this method's mean error, and its root-mean-square error in a change, were: density 1% low and 5% (45 cases); Young's modulus 18% low and 21% (29 cases); index 1% high and 3% (34 cases); dielectric constant κ 3% low and 37% (76 cases); Tauc gap 13% low and 23% (31 cases, and 1 with no value). Over amorphous materials of all sorts, they were 1% high and 2% for 50 bond lengths, and 1% high and 13% for 53 coordination numbers. No formation energy or thermal conductivity was compared.", "properties": {"density": {"bar": "met", "least_change_taken_as_resolved": "12%"}, "Young's modulus": {"bar": "missed, with an error in a change of 21% (23% among films), against a bar of 11% and 64% for predicting no change", "least_change_taken_as_resolved": "26%"}, "refractive index": {"bar": "missed, with an error in a change of 4.1% among films, against a bar of 3.5% and 19% for predicting no change", "least_change_taken_as_resolved": "7%"}, "dielectric constant κ": {"bar": "missed, with an error in a change of 37% (45% among films), against a bar of 15% and 90% for predicting no change", "least_change_taken_as_resolved": "45%"}, "Tauc gap": {"bar": "missed, with an error in a change of 23%, against a bar of 9% and 39% for predicting no change", "least_change_taken_as_resolved": "26%"}, "mean bond length": {"bar": "missed, with an error in a change of 2.7% among films, against a bar of 2% and 22% for predicting no change", "least_change_taken_as_resolved": "4%"}, "mean coordination number": {"bar": "missed, with an error in a change of 13% (15% among films), against a bar of 10% and 69% for predicting no change", "least_change_taken_as_resolved": "17%"}}}, "density_g_per_cm3": {"mean": 3.001, "standard_error": 0.044, "cells": 6}, "youngs_modulus_gpa": {"mean": 149.157, "standard_error": 5.372, "cells": 6}, "refractive_index": {"mean": 1.723, "standard_error": 0.013, "cells": 4}, "static_dielectric_constant": {"mean": 8.263, "standard_error": 0.318, "cells": 4}, "tauc_gap_ev": {"mean": 5.592, "standard_error": 0.057, "cells": 4}, "mean_coordination": {"mean": 4.373, "standard_error": 0.049, "cells": 6}, "mean_bond_length_angstrom": {"mean": 1.786, "standard_error": 0.004, "cells": 6}, "formation_energy_ev_per_atom": {"mean": -2.694, "standard_error": 0.004, "cells": 6}, "neighbours": {"Al": {"N": {"number": 0.955, "median_distance_angstrom": 1.9}, "O": {"number": 3.611, "median_distance_angstrom": 1.828}}, "N": {"Al": {"number": 2.055, "median_distance_angstrom": 1.9}, "Si": {"number": 1.466, "median_distance_angstrom": 1.722}}, "O": {"Al": {"number": 1.929, "median_distance_angstrom": 1.828}, "Si": {"number": 0.782, "median_distance_angstrom": 1.636}}, "Si": {"N": {"number": 1.274, "median_distance_angstrom": 1.722}, "O": {"number": 2.738, "median_distance_angstrom": 1.636}}}, "spectrum": {"note": "Near and below the gap it includes the defect states that so fast a quench leaves.", "photon_energy_ev": [4.6, 5.1, 5.6, 6.1, 6.6, 7.1, 7.6, 8.1, 8.6], "epsilon_2": [0.001, 0.018, 0.045, 0.105, 0.219, 0.407, 0.694, 1.054, 1.419]}, "notes_on_the_results": {"remarks": ["HSE06's highest filled and lowest empty levels at Γ, which may be a defect's, lie 5.06, 4.45, 5.16, 4.94 eV apart in the cells. It puts the six levels on each side of the gap 1.00 eV further apart, on average, than r²SCAN does.", "Tauc's line is fitted to the cells' mean r²SCAN spectrum of independent electrons, raised by that much, where α is 30,000 to 200,000 cm⁻¹. α first reaches 10,000 cm⁻¹ at 5.80 eV and 100,000 cm⁻¹ at 7.30 eV.", "The cells' own indices are 1.689, 1.720, 1.736, 1.747, and those cells' mean density is 3.027 g/cm³."]}, "run_times": ["melt and quench on the learned potential PET-MAD-S 1.6, 6 runs (101 to 103 atoms): 6,941 to 7,217 s each on 4 vCPUs (AMD EPYC).", "r²SCAN+rVV10 relaxation in VASP, 6 runs (101 to 103 atoms): 163 to 253 s each on 16 vCPUs (AMD EPYC, Intel Xeon).", "r²SCAN response to a field in VASP, 4 runs (101 to 103 atoms): 486 to 743 s each on 16 vCPUs (AMD EPYC, Intel Xeon).", "r²SCAN+rVV10 force constants in VASP, 4 runs (101 to 103 atoms): 448 to 539 s each on 16 vCPUs (AMD EPYC, Intel Xeon).", "r²SCAN+rVV10 elastic constants in VASP, 6 runs (101 to 103 atoms): 481 to 776 s each on 16 vCPUs (AMD EPYC, Intel Xeon).", "HSE06 levels in VASP, 4 runs (101 to 103 atoms): 79 to 143 s each on 16 vCPUs (AMD EPYC, Intel Xeon).", "r²SCAN optical spectrum in VASP, 4 runs (101 to 103 atoms): 279 to 535 s each on 16 vCPUs (AMD EPYC, Intel Xeon)."]}